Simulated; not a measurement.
{"step": "SiH3N(CH3)2* → SiH2N(CH3)2* + H*", "covered_by": "F*, 20 in the cell, or 14.8 a nm²", "face": "Mo₃Si(110)", "about": "Part of a network of reactions for the thermal atomic layer deposition of Mo3Si on itself. The slab was cut from the crystal at rev-vdW-DF2's lattice (a = 4.891 Å), and is 6.7 Å thick, with its lowest 44% of atoms held and Si outermost. In rev-vdW-DF2 it had the lowest surface energy of 15 endings of 5 low-index faces that aren't polar, each in its smallest cell, at chemical potentials midway between those of the film's equilibria with its two neighbouring solids. In rev-vdW-DF2's tests of this slab with Cl, CO and an adatom, a finer k-mesh than the energies' moved an energy of adsorption by up to 0.008 eV (0.5%), a wider cell (where the site was the same) by 0.005 eV (0.3%), and more held layers by 0.05 eV (3.1%), where the percentages are of those energies' mean size.", "method": "Plane-wave PAW DFT in our DFT code. rev-vdW-DF2 made the structures and vibrations, from starts that learned potentials proposed, and r²SCAN+rVV10, optB88-vdW and RPBE are single points on those structures. optB88-vdW is close kin to rev-vdW-DF2, so their agreement shows little. RPBE has no dispersion, so it binds large fragments too weakly, to the slab and to each other. A star marks what is adsorbed. Energies are electronic, with no zero-point energy unless they say so. PET-MAD ran with D3 dispersion. The slab is Mo48Si24, with its lowest 32 atoms held, in a cell of 1.35 nm² by 25 Å, with a dipole correction. Its k-mesh is 2×2 shifted for structures and 3×3 shifted for energies, which are extrapolated from a Gaussian smearing of 0.2 eV. Each energy had a search for lower electronic states. rev-vdW-DF2's also tested for a magnet, and the other methods have spin only where it found one. In a bond or a structure the slab's atoms are marked (s) and the layer's (l), and z is from the slab's highest atom under the layer alone. Atoms count as bonded within 1.22 times the sum of their covalent radii plus 0.1 Å, and hollows of different stacking aren't told apart. Wavenumbers are with the slab held still, so by the reduced mass the stretch of a bond to one of its atoms is too low, by up to about half where that atom is much the lighter. The layer is held still too, so the stretch of a heavy atom's bond to one of its light atoms can be several times too low. The layer's copies are spectators, and whatever the equation names is added to them. Every structure has that same count, which stay whole on the slab but are arranged anew, and its energy is taken against the layer alone, as its own search arranged it, which needn't be the lowest way. What is added can squeeze the spectators into the rest of a small cell, which can cost more than on a wide face at this coverage. Only a metal atom that is added, bare or in a complex, may bond to spectators, and not if one of its ligands is their like. Any other bond to one counts as another species, and so as another step. Whether such a layer would form, or last at a process's temperature, isn't tested here. Each reactant and product is at its lowest found, in a cell of its own with the whole layer. But SiH3N(CH3)2* was sought by landing the free molecule, so a lower form may lie behind a barrier. A path may pass through such a form, and the values still count from the given one.", "the_layer_alone_in_rev-vdW-DF2": {"copies_by_their_bonds": {"F to 1 Mo and 1 Si": 13, "F to 1 Si": 7}, "it_rebuilds_the_face": "It moves atoms of the slab by up to about 1.2 Å."}, "search": "The learned potential PET-MAD began 18 scans and 40 guesses with the bonds half made, tried tops in 96 further arrangements of the spectators, and refined the lowest. DFT tried 3 of its lowest paths, and a lower one may exist. Moves between sites, of the spectators too, are taken to be faster than the step.", "known_errors": ["Against 15 barriers of small molecules on Ru, Rh, Ir and NiAl, derived from measurements (three are those of functionals that match molecular beams, one of them RPBE), the mean absolute error was 0.41 eV (46% of the mean size) in rev-vdW-DF2, 0.50 (55%) in r²SCAN+rVV10, 0.35 (39%) in optB88-vdW and 0.16 (18%) in RPBE. On average rev-vdW-DF2 put the 7 from the gas 0.56 eV (77%) too low, the 5 splittings on the surface 0.29 eV (31%) too low and the 3 recombinations 0.28 eV (22%) too high. In rev-vdW-DF2, 29 differences between them of over 0.2 eV (0.87 on average) were 58% off, and 86% had the right sign. So rev-vdW-DF2 missed our pass mark (0.2 eV and 25%, with differences under 50% off and 85% right in sign). RPBE met it. Trends between faces are barely tested. No measured case had a halogen, a precursor or a large ligand, or was on Mo or a silicide.", "That check is of clean faces. Among spectators only two values were checked, water's binding among O on Ru and CO's barrier to burning among O on Rh (with 0.44 of a layer, against the measured 0.5), and the mean absolute error was 0.18 eV (20% of the mean size) in rev-vdW-DF2, 0.33 (37%) in r²SCAN+rVV10, 0.18 (21%) in optB88-vdW and 0.27 (30%) in RPBE. These are too few for a pass.", "A lower arrangement may exist. A fragment that is no step's reactant has seldom had such a start.", "Of 161 random states and tops on covered faces, a search twice as long from another seed found one lower by over 0.1 eV for 29 (18%), by 1.12 eV at most, and only a higher one for 25. It found one for 1 of the 2 that had none.", "In 14 random cases with no spin in the narrower cells, VASP's r²SCAN+rVV10 gave the saddles' heights over their two ends within 0.008 eV of this program's on average (1.0% of their mean size), and 0.04 eV at worst."], "outcome": "The top is a saddle that was converged on DFT's forces, with a negative curvature along its mode. DFT relaxations from its two sides gave the structures before and after it. Those could stop at 0.05 eV/Å, so either may be a shelf and no true minimum. The saddle's mode hardly changes the reacting Si–H distance, so it's mainly another motion, such as a turn, a slide or an approach to the slab.", "top_above_the_reactants_eV": {"covered": {"r²SCAN+rVV10": 0.79, "optB88-vdW": 0.99, "RPBE": 1.17}, "clean": {"rev-vdW-DF2": 0.13, "r²SCAN+rVV10": 0.16, "optB88-vdW": 0.13, "RPBE": 0.13}}, "top_above_the_free_molecule_eV": {"covered": {"r²SCAN+rVV10": 0.12, "optB88-vdW": 0.24, "RPBE": 1.63, "signs": "agree"}, "clean": {"rev-vdW-DF2": -2.13, "r²SCAN+rVV10": -2.3, "optB88-vdW": -1.96, "RPBE": -0.97}}, "rise_of_the_top_from_the_clean_face_eV": {"rev-vdW-DF2": 2.35, "r²SCAN+rVV10": 2.42, "optB88-vdW": 2.2, "RPBE": 2.6, "range": "0.40 eV, 17% of their mean size (0.22 eV without RPBE)", "signs": "agree"}, "rates": {"about": "By transition-state theory, at kT/h over the highest in free energy of the top and the two sides, with no tunnelling, diffusion or count of equivalent paths. Where two fragments meet, a constant is per site, and is to be multiplied by both coverages. The adsorbate's atoms vibrate harmonically on a rigid slab, with imaginary modes and those under 50 cm⁻¹ raised to that, which understates the entropy of what is loosely bound. They leave out the layer's own vibrations and the entropy of its arrangements. The products apart have no energy here, so no rise to them is counted.", "°C": [200, 300, 400], "forward": {"rev-vdW-DF2_zero_point_change_to_the_top_eV": -0.01, "rev-vdW-DF2_prefactor_over_the_top_at_300_°C_per_s": "1.3e+12", "log10_rate_constant_per_s": {"rev-vdW-DF2": [3.3, 4.9, 6.0], "r²SCAN+rVV10": [3.7, 5.2, 6.2], "optB88-vdW": [1.6, 3.5, 4.7], "RPBE": [-0.4, 1.8, 3.4], "range": [4.1, 3.4, 2.8], "range_without_RPBE": [2.1, 1.7, 1.5]}}, "from_the_gas": {"about": "Of an ideal gas that is trapped at every collision, and then either leaves or takes this step, on 15 sites a nm². It assumes a free way to where the path begins, which may be a ready hole in the layer, so the real chance may be orders of magnitude lower.", "collisions_per_site_and_s_at_10_Pa": [9300.0, 8500.0, 7800.0], "log10_chance_per_collision_if_the_way_in_is_free": {"rev-vdW-DF2": [-8.7, -8.1, -7.6], "r²SCAN+rVV10": [-7.7, -7.3, -7.0], "optB88-vdW": [-9.0, -8.3, -7.8], "RPBE": [-23.8, -20.6, -18.3], "range": [16.1, 13.3, 11.3], "range_without_RPBE": [1.3, 1.0, 0.8]}}}, "in_rev-vdW-DF2": {"apart": {"SiH3N(CH3)2*": "H to 1 Mo", "H*": "H to 2 Mo"}, "along_the_path": {"before": {"eV_against_the_top_on_the_structures_mesh": -0.73, "parting_Si10–H12_Å": 1.66, "bonded": "H to 1 Mo"}, "top": {"eV_against_the_top_on_the_structures_mesh": 0.0, "parting_Si10–H12_Å": 2.75, "bonded": "Si to 1 Mo; H to 2 Mo and 1 Si"}, "after": {"eV_against_the_top_on_the_structures_mesh": -0.27, "parting_Si10–H12_Å": 2.65, "bonded": "Si to 1 Mo and 1 Si; H to 1 Mo; H to 2 Mo and 1 Si"}}, "at_the_top": {"bonds_to_the_slab_Å": {"Si10–Mo(s)": [2.94], "H12–Si(s)": [1.74], "H12–Mo(s)": [1.84, 2.1]}, "own_bonds_Å": {"C1–N5": 1.46, "N5–C6": 1.46, "N5–Si10": 1.7, "Si10–H11": 1.48, "Si10–H13": 1.48}, "bader_charge_e": -0.03, "bader_charges_e": {"C1": 0.33, "N5": -1.41, "C6": 0.35, "Si10": 2.19}, "work_function_eV": {"the_layer_alone": 6.29, "with_it": 5.36}, "wavenumbers_cm-1": "34i 64 94 108 136 157 232 244 311 333 374 384 628 675 715 780 861 993 1045 1074 1124 1126 1162 1273 1360 1399 1423 1424 1441 1443 1470 2208 2253 2917 2923 2967 2970 3036 3056", "to_the_nearest_spectators_Å": ["H11–F(l) 2.08", "H4–F(l) 2.25", "H2–F(l) 2.85"], "structure_Å": "C1 0.00 0.00 3.03; H2 0.05 1.06 2.71; H3 -0.22 -0.03 4.11; H4 -0.82 -0.50 2.50; N5 1.27 -0.67 2.78; C6 2.39 -0.07 3.48; H7 3.32 -0.61 3.27; H8 2.53 0.98 3.17; H9 2.20 -0.10 4.57; Si10 1.48 -1.88 1.59; H11 0.21 -2.64 1.51; H12 -0.27 -0.85 -0.27; H13 2.74 -2.57 1.90; Mo(s) 0.73 -2.05 -1.24; Mo(s) -0.34 0.91 -1.42; Si(s) -1.87 -1.40 -0.64; F(l) -1.31 -4.05 1.37; F(l) -2.13 -1.50 0.97; F(l) 1.62 2.99 1.33"}}, "notes": ["SiH3N(CH3)2* is bound differently on the clean face (N to 1 Si; Si to 2 Mo and 2 Si; H to 1 Mo (×2)), so the two faces' values are of unlike states.", "The two faces' tops are bound in unlike ways, so their difference includes a change of path.", "Where a top lies below the reactants or the products, the barrier is only the rise to the higher of those.", "In RPBE the reactant lies above the free molecule at this structure, so barriers and rates from that state mean little there."], "doubts": ["The barrier to getting through the layer from the gas has no estimate here, and may be what limits this step.", "Some of these results are doubtful; see the notes after them."], "notes_on_the_results": {"doubts": ["SiH3N(CH3)2*, with the layer, moves an atom of the slab by about 1.16 Å, so it doesn't simply lie on the face as that was cut.", "In rev-vdW-DF2 1 of 6 starts of SiH3N(CH3)2* didn't stay as they were. The lowest of those became SiH2N(CH3)2* + H*, 0.82 eV above the given state, which may be short-lived.", "On PET-MAD 21 of 112 starts of SiH3N(CH3)2* broke up, so it may split where it reaches the slab, as most of those starts put it in a ready hole in the layer. Its state is only the lowest that stayed whole.", "H*, with the layer, moves an atom of the slab by about 1.16 Å, so it doesn't simply lie on the face as that was cut.", "The top, with the layer, moves an atom of the slab by about 1.19 Å, so it doesn't simply lie on the face as that was cut."]}, "run_times": ["a search for a fragment's layers with the learned potential PET-MAD (104 atoms): 5,550 s on 16 vCPUs (AMD EPYC).", "anneals by molecular dynamics, and relaxations with a learned potential, and not DFT (92 atoms): 136 s on one shared H100.", "relaxations with a learned potential, and not DFT (92 atoms): 2 s on one shared H100.", "rev-vdW-DF2 relaxation of a slab in our DFT code, 5 runs (92 atoms): 102 to 262 s each on 16 vCPUs (AMD EPYC, Intel Xeon).", "rev-vdW-DF2 single point on a slab in our DFT code, with a search for lower electronic states, 4 runs (92 to 105 atoms): 50 to 447 s each on 16 vCPUs (AMD EPYC, Intel Xeon).", "a search for a fragment's poses with the learned potential PET-MAD (85 atoms): 787 s on 16 vCPUs (AMD EPYC).", "a search for a step's saddles with the learned potential PET-MAD, 2 runs (85 to 105 atoms): 1,006 to 1,815 s each on 16 vCPUs (AMD EPYC).", "a search for a fragment's poses among spectators with the learned potential PET-MAD (105 atoms): 1,724 s on 16 vCPUs (AMD EPYC).", "rev-vdW-DF2 search for a saddle and its ends in our DFT code, with the learned potential PET-MAD choosing the steps (105 atoms): 1,960 s on 16 vCPUs (AMD EPYC).", "r²SCAN+rVV10 single point on a slab in our DFT code, with a search for lower electronic states, 2 runs (92 to 105 atoms): 194 to 569 s each on 16 vCPUs (AMD EPYC, Intel Xeon).", "optB88-vdW single point on a slab in our DFT code, with a search for lower electronic states, 2 runs (92 to 105 atoms): 208 to 243 s each on 16 vCPUs (Intel Xeon).", "RPBE single point on a slab in our DFT code, with a search for lower electronic states, 2 runs (92 to 105 atoms): 86 to 189 s each on 16 vCPUs (Intel Xeon).", "rev-vdW-DF2 force constants of an adsorbate by finite differences in our DFT code, 3 runs (105 atoms): 697 to 1,337 s each on 16 vCPUs (Intel Xeon)."]}